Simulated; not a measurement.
{"formula": "La2Ga2Se", "space_group": "R-3m", "property": "optical response and colour of a metal", "method": {"name": "r²SCAN+rVV10", "program": "dft", "known_error": "In our tests on 21 metals, its reflectance near 633 nm missed the measured one by 4 percentage points in the median, but by 19 to 28 in copper, TiN and AuAl₂, and in an earlier test by 38 in VN."}, "notes": ["The spectrum is that of independent particles, without local fields or spin–orbit coupling. The free electrons' damping isn't calculated, but taken as 0.1 eV. The transitions between bands are smeared by 0.1 eV, and their lifetimes, which would smooth peaks and dips, are left out.", "A reflectance is a flat surface's at normal incidence, and the colour is that of its mirror reflection in daylight. They and ε are means over polarisations. The film is free-standing and has that mean ε, and the sunlight is AM1.5G. The sphere is far smaller than the wavelength, and a value for a range is a mean over photon energy.", "r²SCAN+rVV10 misplaces the f levels of La, so the transitions from or to them are unreliable.", "The lowest plasmon is taken as the first energy at which ε₁ rises through zero with an ε₂ under 2, or under 5 if that zero is sharp. The strongest peak of energy loss can lie far higher. Over 8 eV ε₁ often grazes zero, so the plasmon can be many eV wide, and another zero could have counted. Its energy hasn't been tested against measurement."], "structure": {"cell": {"a": 4.277, "c": 24.224}, "sites": [["La", "6c", 0, 0, 0.4096], ["Ga", "6c", 0, 0, 0.1767], ["Se", "3a", 0, 0, 0]], "relaxed_in": "r²SCAN+rVV10", "starting_structure": "a calculated one from the Alexandria database"}, "values": {"unscreened_plasma_energy_of_free_electrons_eV": 2.7, "least_unscreened_plasma_energy_over_polarisations_eV": 2.47, "polarisation_of_plasmon_and_onset": "along c", "lowest_plasmon_eV": 12.72, "interband_onset_eV": null, "reflectance_percent": {"450 nm": 40, "550 nm": 46, "633 nm": 46, "650 nm": 46}, "permittivity_at_633_nm": {"ε1": 5.5, "ε2": 18}, "interband_ε2": {"0.5 eV": 17, "0.75 eV": 18, "1 eV": 13, "1.25 eV": 13, "1.5 eV": 17, "2 eV": 18, "3 eV": 9.9, "5 eV": 10}, "colour_CIELAB": {"L*": 73, "a*": 1, "b*": 6, "C*": 6}, "sunlight_absorbed_by_an_opaque_piece_percent": 55, "daylight_through_a_10_nm_film_percent": 31, "width_of_hyperbolic_range_eV": 0.0, "absorption_of_a_small_sphere_in_water_um2_per_um3": {"400 to 700 nm": 17, "700 to 1350 nm": 6.0}, "mean_interband_ε2_from_800_to_2500_nm": 15}, "ground_state": {"method": "r²SCAN+rVV10", "program": "dft", "energy_above_hull_meV_per_atom": 0, "magnetic_order": "none"}, "notes_on_the_results": {"notes": ["The free electrons' plasma energy is 2.70 eV (2.5 across c and 3.1 along c). The plasmon is given for light polarised along c, where the crystal conducts best. That polarisation's ε₁ first rises through zero at 1.18 eV, but with an ε₂ of 15 that is too damped to count as a plasmon. The lowest zero that is sharp, or has little loss, is the plasmon at 12.72 eV.", "Up to 8 eV, the mean ε₂ of the transitions between bands has local peaks of 18 at 2.0 eV and 10 at 5.1 eV. For light polarised along c, the ε₂ of the transitions between bands is already over 1 at 0.3 eV, the lowest energy that is looked at, so no onset is given. A clear window, in which it stays under 1 just above the plasmon, is looked for only where the plasmon lies under 5 eV.", "At 633 nm, by axis, ε is 6.7 + 22i across c and 3.1 + 8.5i along c. Depending on the polarisation, it reflects 52% across c and 34% along c, a contrast of 18 points.", "The absorption of a small sphere of it in water has no strong, clear peak between 0.5 and 5 eV, but rises to 39 μm² per μm³ by 5 eV. The sphere's plasmon needs ε₁ near −3.5 and a small ε₂.", "From 5.16 eV to 5.94 eV, ε₁ is negative for one polarisation and positive for another, and that is the widest of several such stretches. But to count as hyperbolic it has to be larger in size than ε₂ in both, and no such range is 0.05 eV wide. Within that stretch it comes nearest at 5.47 eV, where ε is −0.96 + 9.1i across c and 0.94 + 9.4i along c."]}, "run_times": {"this_property": ["r²SCAN+rVV10 single point with independent-particle optics (5 atoms, 500 k-points, 60 empty bands): 12 min on 4 vCPUs (AMD EPYC)."]}}